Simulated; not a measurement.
{"formula": "Mg2ZnCrN4", "space_group": "I-42m", "property": "band gap", "method": {"name": "HSE06, without phonons or spin–orbit coupling, but for the values that name the coupling", "program": "dft", "known_error": "In our tests on eight compounds of Cr, Fe, Co or Ni without moments, HSE06's gap was always wider than the measured one, by 0.5 to 2.3 eV, about as much as it lay above plain r²SCAN's."}, "notes": ["HSE06's band edges were sought on its k-mesh, at points where the ground state's bands lie at or near their edges, and where its own levels pointed to a narrower gap. So a place that symmetry doesn't fix is usually taken from those bands, and is only rough.", "Coordinates of k are in the reciprocal axes of the conventional cell."], "structure": {"cell": {"a": 4.562, "c": 9.011}, "sites": [["Mg", "4d", 0, 0.5, 0.25], ["Zn", "2a", 0, 0, 0], ["Cr", "2b", 0, 0, 0.5], ["N", "8i", 0.221, 0.221, 0.3895]], "relaxed_in": "r²SCAN", "starting_structure": "a calculated one from the Alexandria database"}, "values": {"band_gap_eV": 1.91, "gap_type": "indirect", "valence_top_at": "near k = (0.47, 0, 0.04)", "conduction_bottom_at": "zone-boundary point k = (0, 0, 1)", "least_direct_gap_eV": 2.83, "least_direct_gap_at": "near k = (0.11, 0, 0.94)", "band_gap_with_spin_orbit_eV": 1.9}, "ground_state": {"method": "r²SCAN", "program": "dft", "energy_above_hull_meV_per_atom": 37, "band_gap_eV": 1.07, "magnetic_order": "none"}, "notes_on_the_results": {"notes": ["The gap with spin–orbit coupling is HSE06's, less the 0.01 eV that the coupling takes from the gap in r²SCAN on this structure."]}, "run_times": {"this_property": ["HSE06 single point with band energies (8 atoms, 147 k-points, bands at 8 k-points): 22 s on 16 vCPUs (AMD EPYC).", "r²SCAN+SOC single point with band energies (8 atoms, 5×5×5 k-mesh, with a search for the band edges over many further k-points): 10 s on 16 vCPUs (AMD EPYC).", "Together these used 8.5 vCPU-minutes.", "Of these, the runs added for a study of the band edges with spin–orbit coupling (methods run: r²SCAN+SOC) used 2.7 vCPU-minutes.", "A calculation may also rest on runs that weren't added for it."]}}